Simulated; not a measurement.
{"formula": "Y2W3Si4", "space_group": "P2_1/c", "property": "optical response and colour of a metal", "method": {"name": "r²SCAN", "program": "dft", "known_error": "In our tests on 21 metals, its reflectance near 633 nm missed the measured one by 4 percentage points in the median, but by 19 to 28 in copper, TiN and AuAl₂, and in an earlier test by 38 in VN."}, "notes": ["The spectrum is that of independent particles, without local fields or spin–orbit coupling. The free electrons' damping isn't calculated, but taken as 0.1 eV. The transitions between bands are smeared by 0.1 eV, and their lifetimes, which would smooth peaks and dips, are left out.", "A reflectance is a flat surface's at normal incidence, and the colour is that of its mirror reflection in daylight. They and ε are means over polarisations. The film is free-standing and has that mean ε, and the sunlight is AM1.5G. The sphere is far smaller than the wavelength, and a value for a range is a mean over photon energy.", "The lowest plasmon is taken as the first energy at which ε₁ rises through zero with an ε₂ under 2, or under 5 if that zero is sharp. The strongest peak of energy loss can lie far higher. Over 8 eV ε₁ often grazes zero, so the plasmon can be many eV wide, and another zero could have counted. Its energy hasn't been tested against measurement."], "values": {"unscreened_plasma_energy_of_free_electrons_eV": 2.04, "least_unscreened_plasma_energy_over_polarisations_eV": 1.69, "polarisation_of_plasmon_and_onset": "in the direction in which the crystal conducts best", "lowest_plasmon_eV": 19.03, "interband_onset_eV": null, "reflectance_percent": {"450 nm": 46, "550 nm": 47, "633 nm": 50, "650 nm": 50}, "permittivity_at_633_nm": {"ε1": 5.1, "ε2": 19}, "interband_ε2": {"0.5 eV": 75, "0.75 eV": 39, "1 eV": 30, "1.25 eV": 28, "1.5 eV": 23, "2 eV": 19, "3 eV": 15, "5 eV": 11}, "colour_CIELAB": {"L*": 74, "a*": 2, "b*": 1, "C*": 2}, "sunlight_absorbed_by_an_opaque_piece_percent": 47, "daylight_through_a_10_nm_film_percent": 25, "width_of_hyperbolic_range_eV": 0.0, "absorption_of_a_small_sphere_in_water_um2_per_um3": {"400 to 700 nm": 13, "700 to 1350 nm": 5.1}, "mean_interband_ε2_from_800_to_2500_nm": 35}, "structure": {"cell": {"a": 6.811, "b": 6.901, "c": 6.746, "beta": 108.88}, "sites": [["Y", "4e", 0.3099, 0.17, 0.4382], ["W", "2a", 0, 0, 0], ["W", "4e", 0.2481, 0.6594, 0.2521], ["Si", "4e", 0.0051, 0.6316, 0.8736], ["Si", "4e", 0.4099, 0.5459, 0.6332]], "relaxed_in": "r²SCAN", "starting_structure": "a calculated one from the Alexandria database"}, "ground_state": {"method": "r²SCAN", "program": "dft", "energy_above_hull_meV_per_atom": 0, "magnetic_order": "none"}, "notes_on_the_results": {"notes": ["The free electrons' plasma energy is 2.04 eV (2.2 along b, 2.2 nearly perpendicular to the ab plane and 1.7 at 9° from a). The plasmon is given for light polarised in the direction in which the crystal conducts best. That polarisation's ε₁ first rises through zero at 0.23 eV, but with an ε₂ of 123 that is too damped to count as a plasmon. The lowest zero that is sharp, or has little loss, is the plasmon at 19.03 eV.", "For light polarised in the direction in which the crystal conducts best, the ε₂ of the transitions between bands is already over 1 at 0.3 eV, the lowest energy that is looked at, so no onset is given. A clear window, in which it stays under 1 just above the plasmon, is looked for only where the plasmon lies under 5 eV.", "The absorption of a small sphere of it in water has no strong, clear peak between 0.5 and 5 eV, but rises to 41 μm² per μm³ by 5 eV. The sphere's plasmon needs ε₁ near −3.5 and a small ε₂.", "From 0.40 eV to 0.93 eV, ε₁ is negative for one polarisation and positive for another, and that is the widest of several such stretches. But to count as hyperbolic it has to be larger in size than ε₂ in both, and no such range is 0.05 eV wide. Within that stretch it comes nearest at 0.80 eV, where ε is −7.7 + 38i along c and 7.8 + 39i perpendicular to the bc plane."]}, "run_times": {"this_property": ["r²SCAN single point with independent-particle optics (18 atoms, 192 k-points, 48-point k-mesh for the optics, 220 bands, k·p interpolation between the k-points): 69 s on 16 vCPUs (AMD EPYC)."]}}